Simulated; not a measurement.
{"formula": "Na2CeO3", "space_group": "C2/m", "property": "effective masses", "method": {"name": "r²SCAN without spin–orbit coupling or phonons, as the bare bands' conductivity masses, averaged over each edge's carriers at 300 K", "program": "The DFT code and BoltzTraP2 26.3.1"}, "notes": ["A carrier's mass is the harmonic mean over directions.", "The distance to the next band is the least at one k-point, among the states within 0.1 eV of the edge.", "A density-of-states mass gives the effective density of states at 300 K, and can lie under the conductivity mass where a band isn't parabolic.", "Values are capped at 50 mₑ. A heavier mass is only rough, and the interpolation's noise can make it far too light.", "Coordinates of k are in the reciprocal axes of the conventional cell.", "The remaining notes are on the crystal's structure and ground state.", "The gap in r²SCAN is typically 20 to 30% too narrow, by our tests."], "caution": "Some of these results are doubtful; see the notes after them.", "values": {"electron_mass_mₑ": 23, "electron_masses_by_direction_mₑ": {"along b": 15, "along a": 16, "normal to the ab plane": "over 50"}, "electron_density_of_states_mass_mₑ": 17, "effective_density_of_conduction_states_at_300_K_per_cm3": 1.8e+21, "conduction_bottom_at": "zone-boundary point k = (0, 0, 0.5)", "distance_to_the_next_conduction_band_eV": 0.05, "hole_mass_mₑ": 3.6, "hole_masses_by_direction_mₑ": {"at 12° from a": 2.2, "along b": 3.7, "at 12° from the normal to the ab plane": 9.6}, "hole_density_of_states_mass_mₑ": 5.5, "effective_density_of_valence_states_at_300_K_per_cm3": 3.2e+20, "valence_top_at": "zone-boundary point k = (0, 0, 0.5)", "distance_to_the_next_valence_band_eV": 0.01}, "structure": {"cell": {"a": 6.02, "b": 10.38, "c": 5.835, "beta": 110.5}, "sites": [["Na", "2a", 0, 0, 0], ["Na", "2d", 0, 0.5, 0.5], ["Na", "4g", 0, 0.3426, 0], ["Ce", "4h", 0, 0.1674, 0.5], ["O", "4i", 0.2128, 0, 0.7231], ["O", "8j", 0.2444, 0.1813, 0.2825]], "relaxed_in": "r²SCAN", "starting_structure": "a calculated one from the Alexandria database"}, "ground_state": {"method": "r²SCAN", "program": "dft", "energy_above_hull_meV_per_atom": 0, "magnetic_order": "none"}, "notes_on_the_results": {"notes": ["Electrons, whose edge lies at the zone-boundary point k = (0, 0, 0.5): 15.4 mₑ along b, 15.8 along a and 250 normal to the ab plane, with a harmonic mean of 22.7. Their density-of-states mass, with all bands and valleys, is 17.2 mₑ. At the edge's own wavevector, the next band lies 0.23 eV higher. Among the states within 0.1 eV of the edge, that vertical distance falls to about 0.05 eV.", "The conduction band may be cerium's 4f, which r²SCAN misplaces."], "on_the_method": {"known_error": "We have no test on bands as narrow as its electrons' and holes', whose masses depend strongly on the functional, and whose real carriers often hop as small polarons."}}, "run_times": {"this_property": ["r²SCAN single point with band energies, 5 runs (12 atoms, 4×4×4 k-mesh): from 4 s (bands at 241 k-points) to 14 s (bands at 288 k-points) on 16 vCPUs, summing to 44 s.", "BoltzTraP2, band interpolation and Boltzmann transport (12 atoms, 16 bands, 595 irreducible k-points): 14 s on 4 vCPUs (Intel Xeon).", "Together these used 13 vCPU-minutes."]}}